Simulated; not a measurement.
{"formula": "Na3PbF6", "space_group": "R3", "property": "magnetic ground state among collinear orders", "method": {"name": "r²SCAN", "program": "dft", "known_error": "On insulators without a U in our tests, it told rightly whether a magnet has a net moment or is an antiferromagnet in 124 of 135, missed measured ordered moments by 0.4 μB on average, and gave an order to 9 of 22 that really have none. Its competing phases and elements may have used any of our builds. Put on one zero, their energies agreed within 0.13 meV per atom in nine of ten, but about one magnetic run in fifty ended in another state."}, "notes": ["The moments are spins alone, and a site's is that within a sphere whose radius is about 0.4 of its atom's shortest bond.", "A label such as F1 counts that element's sites, in the structure's order.", "The values with spin–orbit coupling rest on a further run, with no atom moved and the spins started along c. All the others leave it out."], "caution": "Some of these results are doubtful; see the notes after them.", "values": {"magnetic_order": "antiferromagnetic", "kind_of_order_is_decided_in_this_method": true, "net_moment_μB_per_formula_unit": 0.0, "site_moments_μB": {"Pb": [0.17, -0.17], "F1": [0.12, -0.12], "F2": [0.07, -0.07]}, "with_spin_orbit": {"sizes_of_spin_moments_μB": {"Pb": 0.17}}, "without_it_on_the_same_k_points": {"sizes_of_spin_moments_μB": {"Pb": 0.17}}, "list_of_orders": [{"order": "the ground state's order (spins opposed in 2/3 of the Pb–Pb pairs at 5.82 Å and 2/3 at 6.02 Å)", "energy_meV_per_magnetic_atom": -3.6}, {"order": "spins opposed in none of the Pb–Pb pairs at 5.82 Å and all at 6.02 Å", "energy_meV_per_magnetic_atom": -3.1}, {"order": "spins opposed in 2/3 of the Pb–Pb pairs at 5.82 Å and 1/3 at 6.02 Å", "energy_meV_per_magnetic_atom": -2.7}, {"order": "parallel spins", "energy_meV_per_magnetic_atom": 0}]}, "structure": {"cell": {"a": 5.818, "c": 14.976}, "sites": [["Na", "3a", 0, 0, 0], ["Na", "3a", 0, 0, 0.2136], ["Na", "3a", 0, 0, 0.499], ["Pb", "3a", 0, 0, 0.7123], ["F", "9b", 0.038, 0.3716, 0.7724], ["F", "9b", 0.0496, 0.6694, 0.2777]], "relaxed_in": "r²SCAN", "starting_structure": "a calculated one from the Alexandria database"}, "ground_state": {"method": "r²SCAN", "program": "dft", "energy_above_hull_meV_per_atom": 64}, "notes_on_the_results": {"notes": ["By their coarse meshes of k-points, the list's energies can be several meV off.", "Spins are parallel out to 2.25 Å, and opposed in 2/3 of the F1–F1 pairs at 2.97 Å and in 1/3 at 3.57 Å.", "This is the lowest state found from five collinear starts. The list's distances and energies, per magnetic atom, are from rougher runs with fewer k-points, on the structure relaxed from parallel spins. With the full k-points, and relaxed only where that promised a gain, this state lies 3.6 meV per magnetic atom below parallel spins. Relaxing this order promised next to no gain, so its structure is the one to which the parallel start relaxed. The list leaves out the state without moments, which lies at +22. In the list, the state at 0 is a metal. The atoms that count as magnetic here are all of the Pb and half of the F.", "In r²SCAN, a gap as narrow as this crystal's is often half the real one, or less.", "By the formula's charges, its Pb has a partly filled s shell, so in the real crystal those ions may split into two valences, and have no moments. In our tests the lowest forms of BaBiO₃, SrBiO₃ and BiO₂ had two Bi sites and no moments."]}}